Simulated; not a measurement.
{"formula": "BaPd3Sn2", "space_group": "P6mm", "property": "surface energy and work function", "of": {"face": "(1 1 -2 1)", "terminations": ["Pd, with Pd2Sn2 at 1.22 Å beneath it as cut", "Ba, with Pd2Sn2 at 0.49 Å beneath it as cut"]}, "method": {"name": "r²SCAN on a slab", "program": "dft", "known_error": "In our r²SCAN tests, work functions were 0.2 eV too low on average and up to 0.7 (37 faces of 16 crystals), and five elements' mean surface energies within 21% of measurement; compounds' are untested."}, "notes": ["The surface stress is rough: in our test on one face of a metal, it went from 0.8 to 1.9 N/m with the mesh and the thickness.", "The slab's two sides differ, so its energy and stress are their means, and any pair of numbers is in the order of the terminations.", "The slab is bare and stoichiometric. A learned potential (PET-OMat) chose its cut and starting positions, from which r²SCAN relaxed it, with its middle held. A reconstruction may have been missed, and no other thickness was tried.", "The values leave out spin–orbit coupling."], "caution": "Some of these results are doubtful; see the notes after them.", "structure": {"cell": {"a": 6.104, "c": 4.199}, "sites": [["Ba", "1a", 0, 0, 0], ["Pd", "3c", 0.5, 0, 0.3061], ["Sn", "2b", "1/3", "2/3", 0.7945]], "relaxed_in": "r²SCAN", "starting_structure": "a calculated one, made by putting other elements into a structure from the Materials Project or the Crystallography Open Database and relaxing it with the learned potential PET-OMat", "slab": {"atoms": 30, "thickness_A": 12.3, "surface_cell": {"a": 7.41, "b": 7.41, "gamma": 91.0}}}, "values": {"mean_surface_energy_J_per_m2": 0.67, "work_function_eV": [4.05, 2.77], "mean_tensile_surface_stress_averaged_over_directions_N_per_m": 1.3, "outer_atoms_move_out_from_slab_middle_A": [{"Pd": -0.91}, {"Ba": 0.5}]}, "ground_state": {"method": "r²SCAN", "program": "dft", "energy_above_hull_meV_per_atom": 42, "magnetic_order": "none"}, "notes_on_the_results": {"notes": ["Relaxing moves Ba atoms by up to 1.1 Å, so the values are of a face that has rearranged, and may no longer end as it was cut.", "The cut breaks 10.9 Pd–Sn (2.70 to 2.78 Å), 7.3 Ba–Pd (3.31 Å), 7.3 Ba–Sn (3.63 Å), 7.3 Pd–Pd (3.05 Å) and 1.8 Ba–Ba (4.20 Å) bonds per nm², for the two new faces together.", "Another cut of this face gives 0.71 J/m², as the mean of its two sides."]}, "run_times": {"this_property": ["The learned potential PET-OMat, first guess at the structure, which DFT may not use (6 atoms): 9 s on 4 vCPUs (Intel Xeon).", "The learned potential PET-OMat, screening and relaxations of candidate slabs, 3 runs (at most 112 atoms): from 48 s (1 face) to 3.4 min (11 faces) on 16 vCPUs (Intel Xeon), summing to 5.1 min.", "r²SCAN relaxation in a fixed cell, 5 runs (cell with vacuum): from 15 s (24 atoms, 36 k-points, 4 steps) to 2.5 min (48 atoms, 24 k-points, 5 steps) on 16 vCPUs, summing to 5.2 min.", "r²SCAN single point, 7 runs: from 20 s (12 atoms, 864 k-points) to 86 s (48 atoms, 54 k-points, cell with vacuum) on 16 vCPUs, summing to 5.3 min.", "r²SCAN single point, 2 runs (6 atoms): 25 s (1,296 k-points) and 1.9 min (1,728 k-points) on 4 vCPUs (Intel Xeon).", "Together these used 4.3 vCPU-hours.", "These runs were for 5 cuts of its faces together."]}}